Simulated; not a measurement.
{"formula": "ZrTiSnC", "space_group": "P6_3mc", "property": "relaxed structure and formation energy", "method": {"name": "r²SCAN", "program": "dft", "known_error": "On alloys and other crystals with few anions or none in our tests, it missed measured formation enthalpies by 0.05 eV per atom and volumes by 1.5% on average. Its competing phases and elements may have used any of our builds. Put on one zero, their energies agreed within 0.13 meV per atom in nine of ten, but about one magnetic run in fifty ended in another state."}, "notes": ["A learned potential took the relaxation's first steps, and DFT finished it. No distortion of lower symmetry was looked for, except any that an order of spins or orbitals brings, so the crystal may be unstable against one.", "The values with spin–orbit coupling rest on a further run, with no atom moved. All the others leave it out.", "The hull is built from a list of measured and predicted phases of these elements, in the same method. Most of those were relaxed by a learned potential and then loosely by DFT, which in a few left the potential's cell as it was.", "In our tests the cohesive energies of 22 transition metals missed by 0.4 eV per atom on average, and a compound carries its elements' errors in proportion.", "The states at the Fermi level are averaged over about 0.1 eV.", "Our list of phases has no other structure of this formula, so none was compared.", "r²SCAN puts grey tin, the reference for Sn, about 0.1 eV per atom too far below white tin, the metal (against the real difference in Mehl et al., arXiv:2010.07168). So a metal's formation energy can be about 0.1 eV too high for each Sn atom, as our fit to measured intermetallics also finds, with a wide scatter. That changes its energy above the hull only where elemental Sn is a competing phase."], "structure": {"cell": {"a": 3.27, "c": 14.239}, "sites": [["Zr", "2b", "1/3", "2/3", 0], ["Ti", "2b", "1/3", "2/3", 0.3339], ["Sn", "2b", "1/3", "2/3", 0.6733], ["C", "2a", 0, 0, 0.4083]], "relaxed_in": "r²SCAN", "before_relaxation": {"source": "a calculated one from the Open Quantum Materials Database", "space_group": "P6_3mc", "cell": {"a": 3.279, "c": 14.285}, "sites": [["Zr", "2b", "1/3", "2/3", 0], ["Ti", "2b", "1/3", "2/3", 0.3343], ["Sn", "2b", "1/3", "2/3", 0.6738], ["C", "2a", 0, 0, 0.4087]]}}, "values": {"formation_energy_eV_per_atom": -0.809, "energy_above_hull_meV_per_atom": 31, "cohesive_energy_eV_per_atom": 6.12, "band_gap_eV": 0.0, "states_at_fermi_level_per_eV_per_atom": 0.43, "unenhanced_sommerfeld_coefficient_mJ_per_K2_per_mol_of_atoms": 1.0, "density_g_per_cm3": 6.8, "volume_Å3_per_atom": 16.48, "magnetic_order": "none", "formation_energy_with_spin_orbit_eV_per_atom": -0.809, "band_gap_with_spin_orbit_eV": 0.0, "states_at_fermi_level_with_spin_orbit_per_eV_per_atom": 0.43, "dimensions_of_bonding": 3, "is_polar": true, "nearest_neighbours_Å": {"Ti–C": 2.16, "Zr–C": 2.3, "Ti–Sn": 2.97}, "neighbours": {"Zr": "3 C at 2.30 Å, 3 Ti at 3.03 Å, 3 Sn at 3.11 Å and 6 Zr at 3.27 Å", "Ti": "3 C at 2.16 Å, 3 Sn at 2.97 Å, 3 Zr at 3.03 Å and 6 Ti at 3.27 Å", "Sn": "3 Ti at 2.97 Å, 3 Zr at 3.11 Å and 6 Sn at 3.27 Å [anticuboctahedron]", "C": "3 Ti at 2.16 Å and 3 Zr at 2.30 Å [CTi₃Zr₃ octahedron, angles 85 to 98°]"}, "lowest_mixture_of_other_formulas": [{"formula": "Ti2SnC", "space_group": "P6_3/mmc", "share_of_atoms": 0.5, "formation_energy_eV_per_atom": -0.8, "structure_is_from": "the Materials Project"}, {"formula": "Zr2SnC", "space_group": "P6_3/mmc", "share_of_atoms": 0.5, "formation_energy_eV_per_atom": -0.879, "structure_is_from": "the Materials Project"}], "energy_above_that_mixture_meV_per_atom": 31}, "notes_on_the_results": {"notes": ["Through its 3 C, Zr shares edges with 3 Ti, and corners with 6 Zr (Zr–C–Zr 91°) and 3 Ti. Through its 3 C, Ti shares edges with 3 Zr, and corners with 3 Zr and 6 Ti (Ti–C–Ti 98°). That count leaves out Sn.", "The formation energy is relative to ω-Zr (lower in r²SCAN than its usual form), ω-Ti (lower in r²SCAN than its usual form), grey Sn and graphite.", "No lower state came from starting with parallel or opposed spins."]}, "run_times": {"relaxation_and_ground_state": ["The learned potential PET-MAD, first guess at the structure, which DFT may not use (8 atoms): 8 s on 4 vCPUs (AMD EPYC).", "r²SCAN single point, 9 runs (8 atoms): from 8 s (363 k-points, light settings) to 19 s (363 k-points, spin-polarised, light settings) on 4 vCPUs, summing to 1.9 min.", "r²SCAN single point, 3 runs (spin-polarised, light settings): from 16 s (16 atoms, 162 k-points) to 43 s (32 atoms, 108 k-points) on 16 vCPUs (AMD EPYC), summing to 78 s.", "r²SCAN relaxation (8 atoms, 432 k-points, 5 steps): 18 s on 4 vCPUs (AMD EPYC).", "r²SCAN relaxation (8 atoms, 900 k-points, 5 steps): 12 s on 16 vCPUs (AMD EPYC).", "r²SCAN single point with band energies (8 atoms, 432 k-points, bands at 150 k-points): 31 s on 4 vCPUs (AMD EPYC).", "r²SCAN single point with density of states (8 atoms, 162 k-points, 1,296-point k-mesh for the density of states): 13 s on 4 vCPUs (Intel Xeon).", "r²SCAN+SOC single point with density of states (8 atoms, 162 k-points, 1,296-point k-mesh for the density of states): 18 s on 16 vCPUs (AMD EPYC).", "Together these used 41 vCPU-minutes."]}}